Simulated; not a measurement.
{"what": "The passage of one K atom through graphene with a 21.8° tilt boundary of pentagons and heptagons.", "series": ["Metals through graphene with a 21.8° tilt boundary of pentagons and heptagons (the metal changes)", "K through openings in graphene (the opening changes)"], "method": "Plane-wave PAW DFT in our DFT code, with a smooth cutoff about 390 eV, Gaussian smearing of 0.05 eV, a dipole correction and a search for lower electronic states at each minimum and top. Structures, and every value that names no other method, are from r²SCAN+rVV10 on a shifted 2×2 k-mesh, at its own lattice constant. The values of HSE06+rVV10, rev-vdW-DF2, RPBE are single points at those structures, and not their own minima or saddles. HSE06's rVV10 has our DFT code's own fitted damping. RPBE has no dispersion. Each value under energies includes the change that r²SCAN+rVV10 gave on a shifted 4×4 k-mesh. The periodic cell is neutral, with one guest, and the sheet free-standing, with no substrate, metal film or field. Energies are static, with no zero-point or thermal terms, and with collinear spin and no spin–orbit coupling.", "search": "The learned potential PET-MAD-S 1.6 proposed the structures: it dropped the atom on up to ten spots of each face (or of one, where they're alike) and put it at 16 random places in the sheet, all within 2.3 Å of the defect's middle, and relaxed 15 ways through, of which 1 had its minima relaxed in DFT. The minima and tops given here were then relaxed in r²SCAN+rVV10, with every atom free and the cell fixed, the tops by a climbing elastic band. The atom was also dropped into the widest channel in r²SCAN+rVV10 itself. The path is the lowest over all those hops, which may be joined through copies by symmetry. Hops that looked far lower than the highest weren't climbed. No path was tried on which the atom stays behind in place of one of the sheet's, so a lower route may exist. The landings and the path were chosen on the coarser k-mesh. In choosing the deepest minimum, one more within 0.15 eV of the lowest was also compared on the finer one.", "lab_check": "The barriers are unchecked, as we found no measured one for a metal's passage through a known opening. Against related measurements, mostly on supported sheets or bulk crystals, r²SCAN+rVV10 missed two of our marks. Taking a top under the free atom's energy plus 0.3 eV as passable, it gave 4 of 5 reported outcomes (3 of them inferred with DFT's help), but not the only one that was blocked, Au at bilayer silica. For K on graphene it gave a binding 46% (0.46 eV) stronger, and a height just over 7% lower, than those on graphite, against marks of 25% and 7%. It met our marks on 6 bond lengths in graphene's holes (1.2% off on average; 4 are EXAFS fits of N-doped carbon powders) and on adatoms' sites and magnetism (5 of 6 right, but not Co's site).", "known_errors": "The search can miss a lower path or minimum. A second one, with other random starts and twice the effort, moved 5 of 58 random cases' barriers by over 0.1 eV: one down by 0.4 eV (53%), and four up by 8 to 14%. Another learned potential led DFT to a barrier over 0.1 eV lower in 2 of 27 (by 4 to 5%), and to such a deeper minimum in 1 of 28 (by 7% of its binding). Cells about twice as large moved 10 barriers by 0.05 eV on average (1.5% of their mean, but 45% of the smallest), and their binding energies by up to 7%, though the cases that depend most on the k-mesh weren't among them. In 4 cases VASP, on the same structures, differed by up to 0.02 eV in the barrier (at most 8%) and up to 0.13 eV in the binding energy (29% of that one).", "definitions": "A minimum counts if the guest has pulled none of the sheet's atoms from its place and lies within 3.1 Å of the defect's axis, or else only where no other was found. A landing is the lowest such one that an atom dropped from that side relaxed into, which can lie within the sheet, or at which the proposed paths stopped at over 0.5 Å from the middle on that side, if the way from there has the same top. A barrier is the path's top over that landing, so it leaves out the energy to get away again afterwards. The binding energy is the free atom's and the empty sheet's, less that of the deepest minimum that counts, which needn't lie on the path. A height is over the sheet's middle plane, as that lies about the atom. The solid metal is bcc K.", "empty_sheet": {"cell": "C96", "unstrained_lattice_constant_A": 2.455, "faces_are_alike": true, "widest_straight_channel_radius_to_the_nuclei_A": 1.54, "buckling_A": 0.11, "cell_moment_muB": {"r²SCAN+rVV10": 0.0, "HSE06+rVV10": 0.0, "rev-vdW-DF2": 0.0, "RPBE": 0.0}, "work_function_of_the_upper_face_eV": 4.41, "about": "The cell holds two opposed boundaries, 9.7 Å apart, and its sides were relaxed before the guest came."}, "free_atom_moment_muB": {"r²SCAN+rVV10": 1.0, "HSE06+rVV10": 1.0, "rev-vdW-DF2": 1.0, "RPBE": 1.0}, "energies": {"barrier_from_above_eV": {"r²SCAN+rVV10": 13.76, "HSE06+rVV10": 14.33, "rev-vdW-DF2": 13.15, "RPBE": 13.01}, "binding_energy_eV": {"r²SCAN+rVV10": 1.93, "HSE06+rVV10": 1.85, "rev-vdW-DF2": 1.68, "RPBE": 1.32}, "top_over_the_free_atom_eV": {"r²SCAN+rVV10": 11.83, "HSE06+rVV10": 12.48, "rev-vdW-DF2": 11.47, "RPBE": 11.69}, "deepest_minimum_over_the_solid_metal_eV": {"r²SCAN+rVV10": -1.01}, "top_over_the_solid_metal_eV": {"r²SCAN+rVV10": 12.75}, "deepest_minimum_over_an_adatom_on_the_perfect_sheet_eV": {"r²SCAN+rVV10": -0.47, "HSE06+rVV10": -0.52, "rev-vdW-DF2": -0.43, "RPBE": -0.43}, "top_over_an_adatom_on_the_perfect_sheet_eV": {"r²SCAN+rVV10": 13.29, "HSE06+rVV10": 13.81, "rev-vdW-DF2": 12.72, "RPBE": 12.58}}, "agreement": {"barrier_from_above": "The 4 functionals span 1.32 eV (10% of r²SCAN+rVV10's value), and agree on the sign.", "binding_energy": "The 4 functionals span 0.61 eV (32% of r²SCAN+rVV10's value), and agree on the sign.", "top_over_the_free_atom": "The 4 functionals span 1.01 eV (9% of r²SCAN+rVV10's value), and agree on the sign."}, "rates": {"about": "log₁₀ of the passages a second of an atom at the upper landing, by Arrhenius's law with an assumed, and not calculated, attempt frequency of 10¹³ per second. It leaves out getting away on the far side, and the atom's leaving by easier ways.", "at_100_C": {"r²SCAN+rVV10": -172.8, "HSE06+rVV10": -180.5, "rev-vdW-DF2": -164.6, "RPBE": -162.7, "spread_in_decades": 17.8}, "at_400_C": {"r²SCAN+rVV10": -90.0, "HSE06+rVV10": -94.3, "rev-vdW-DF2": -85.5, "RPBE": -84.4, "spread_in_decades": 9.9}}, "landing_from_above": {"height_A": 2.48, "nearest_neighbours_A": {"C": [2.92, 2.92, 2.98, 3.03, 3.03, 3.04, 3.04]}, "guest_hirshfeld_moment_muB": 0.0, "guest_bader_charge_e": 0.91, "largest_move_of_a_sheet_atom_A": 0.23, "cell_moment_muB": {"r²SCAN+rVV10": 0.6, "HSE06+rVV10": 0.97, "rev-vdW-DF2": 0.0, "RPBE": 0.0}, "about_the_moments": "On the finer k-mesh r²SCAN+rVV10 gives the cell 0.39 μB, so these moments, and the splitting of any levels, come partly from the coarser one.", "work_function_of_the_upper_face_eV": 3.23}, "top_of_the_path": {"height_A": 0.05, "nearest_neighbours_A": {"C": [2.07, 2.09, 2.33, 2.38, 2.4, 2.43, 2.48, 2.53, 2.62, 2.75, 2.85]}, "guest_hirshfeld_moment_muB": 0.0, "guest_bader_charge_e": 0.73, "sheet_bonds_opened": ["C–C from 1.49 to 4.09 Å"], "largest_move_of_a_sheet_atom_A": 1.76, "cell_moment_muB": {"r²SCAN+rVV10": 0.0, "HSE06+rVV10": 0.0, "rev-vdW-DF2": 0.01, "RPBE": 0.01}, "about_the_moments": "On the finer k-mesh r²SCAN+rVV10 gives the cell 0.63 μB, so these moments, and the splitting of any levels, come partly from the coarser one.", "work_function_of_the_upper_face_eV": 4.5, "energy_of_bending_the_sheet_alone_eV": 10.72}, "path": {"about": "From above to below, in r²SCAN+rVV10, without the finer mesh. Energies count from the landing from above, and the images' include the smearing's entropy.", "steps": [{"minimum_eV": 0.0, "height_A": 2.48, "nearest_neighbours_A": {"C": [2.92, 2.92, 2.98, 3.03, 3.03, 3.04, 3.04]}}, {"hop": "climbed", "top_eV": 13.73, "images_height_A": [2.48, 2.49, 2.61, 2.17, 0.05, -2.11, -2.57, -2.56, -2.48], "images_eV": [0.0, 0.04, 0.65, 6.82, 13.74, 7.35, 0.82, 0.17, 0.0], "images_cell_moment_muB": [0.6, 0.6, 0.6, 1.0, 0.0, 0.1, 0.5, 0.6, 0.6]}, {"minimum_eV": 0.0, "height_A": -2.48, "nearest_neighbours_A": {"C": [2.92, 2.92, 2.98, 3.03, 3.03, 3.04, 3.04]}}], "crosses_this_far_from_the_axis_A": 1.1}, "structures": {"about": "Cartesian positions in Å, from r²SCAN+rVV10, of the guest and of 24 of the sheet's atoms about its way.", "cell": [[13.051, 0.0, 0.0], [0.0, 19.346, 0.0], [0.0, 0.0, 14.0]], "empty": ["C -2.78 1.10 0.05", "C -1.43 0.72 0.05", "C 0.95 1.38 0.04", "C -0.44 1.71 0.04", "C 1.84 2.52 0.03", "C 1.38 3.87 0.01", "C -0.92 3.08 0.02", "C 3.74 -1.10 0.05", "C 3.26 2.38 0.04", "C 3.26 -2.38 0.04", "C -2.31 -3.41 0.02", "C 2.89 0.00 0.06", "C 1.50 0.00 0.05", "C 3.74 1.10 0.05", "C 1.84 -2.52 0.03", "C -0.44 -1.71 0.04", "C 0.95 -1.38 0.04", "C -0.92 -3.08 0.02", "C 0.00 -4.16 0.01", "C 1.38 -3.87 0.01", "C -1.43 -0.72 0.05", "C -3.64 0.00 0.06", "C -2.78 -1.10 0.05", "C -3.27 -2.38 0.04"], "landing_from_above": ["K -0.14 -0.01 2.34", "C -2.79 1.11 -0.15", "C -1.44 0.72 -0.17", "C 0.95 1.39 -0.12", "C -0.45 1.72 -0.13", "C 1.85 2.52 -0.08", "C 1.38 3.87 -0.03", "C -0.92 3.09 -0.07", "C 3.74 -1.11 -0.14", "C 3.26 2.38 -0.08", "C 3.26 -2.38 -0.11", "C -2.32 -3.41 -0.09", "C 2.89 0.00 -0.15", "C 1.51 0.00 -0.15", "C 3.74 1.11 -0.13", "C 1.85 -2.52 -0.11", "C -0.45 -1.72 -0.15", "C 0.95 -1.39 -0.14", "C -0.92 -3.09 -0.10", "C 0.00 -4.16 -0.06", "C 1.38 -3.87 -0.06", "C -1.44 -0.72 -0.18", "C -3.64 0.00 -0.15", "C -2.79 -1.10 -0.16", "C -3.27 -2.38 -0.12"], "top_of_the_path": ["K 0.92 -0.53 0.12", "C -2.69 1.06 0.11", "C -1.31 0.67 0.06", "C 1.04 1.62 1.18", "C -0.36 1.70 0.61", "C 1.94 2.70 0.97", "C 1.45 3.97 0.65", "C -0.87 3.07 0.54", "C 3.60 -1.07 0.44", "C 3.36 2.45 0.95", "C 3.13 -2.29 -0.22", "C -2.42 -3.46 -0.69", "C 2.98 0.08 1.16", "C 1.76 0.51 1.71", "C 3.87 1.15 1.00", "C 1.81 -2.63 -0.85", "C -0.57 -1.87 -1.07", "C 0.80 -1.86 -1.48", "C -1.04 -3.20 -0.91", "C -0.07 -4.24 -0.81", "C 1.35 -3.97 -0.74", "C -1.40 -0.77 -0.54", "C -3.58 -0.01 -0.13", "C -2.78 -1.10 -0.48", "C -3.33 -2.37 -0.57"]}, "run_times": ["relaxation with r²SCAN+rVV10 in our DFT code (2 atoms): 4 s on 8 vCPUs (AMD EPYC).", "starting structures, relaxed by the learned potential PET-MAD-S 1.6 (96 atoms): 95 s on 4 vCPUs (AMD EPYC).", "relaxation with r²SCAN+rVV10 in our DFT code (96 atoms): 37 s on 16 vCPUs (AMD EPYC).", "r²SCAN+rVV10 relaxations in our DFT code, with searches for lower electronic states, 7 runs (96 to 97 atoms): 43 to 567 s each on 16 vCPUs (AMD EPYC).", "a search for resting places and paths, by the learned potential PET-MAD-S 1.6 (97 atoms): 1,036 s on 8 vCPUs (AMD EPYC).", "r²SCAN+rVV10 climbing elastic band in our DFT code, with a search for lower electronic states at its top (97 atoms): 2,435 s on 16 vCPUs (AMD EPYC).", "single points in our DFT code, with searches for lower electronic states, by r²SCAN+rVV10, rev-vdW-DF2, RPBE, 5 runs (1 to 97 atoms): 30 to 911 s each on 16 vCPUs (AMD EPYC, Intel Xeon 6975P-C).", "HSE06+rVV10 single point in our DFT code, started from r²SCAN+rVV10's, with searches for lower electronic states, 4 runs (1 to 97 atoms): 16 to 46 s each on one H200.", "single points in our DFT code, with searches for lower electronic states, by r²SCAN+rVV10 (96 atoms): 181 s on 16 vCPUs (AMD EPYC).", "r²SCAN+rVV10 relaxation of the solid metal in our DFT code (1 atoms): 9 s on 8 vCPUs (AMD EPYC)."]}